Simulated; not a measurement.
{"material": "ZrSi₂ on InGaP₂(001)", "family": "semiconductors under one contact", "design": {"semiconductor": "InGaP2", "face": "(001)", "contact": "ZrSi2"}, "name": "ZrSi₂ on InGaP₂(001)", "semiconductor": "InGaP2", "semiconductor_face": "(001)", "contact": "ZrSi2", "contact_structure": "C49", "contact_space_group": "Cmcm", "spin": "none, so any magnetic order is left out", "terminating_element": null, "segregated_element": null, "method": "Periodic cells of alternating semiconductor and contact, each with two interfaces and its own orientation of the contact, which takes the strain. The learned potential PET-MAD chose each cell's endings and arrangement. Our DFT code then relaxed all but the semiconductor's middle in r²SCAN (PAW, 480 eV). A barrier joins r²SCAN's Fermi level to the bulk's HSE06 band edges through the electrostatic potential in that middle, with spin–orbit coupling in the valence edge. It and the interface energy are means of the cell's two interfaces. The interface energy is against the bulk semiconductor and the strained contact, whose strain energy is the learned potential's, at the chemical potentials given, which are in the middle of any range that is left free, and against the pure element for any added atoms. That with no reservoir has each cell at the potentials that favour it least, of those that the two crystals allow with the difference between the two mixed elements held as given. A relaxation has settled once its forces are under 0.12 eV/Å and the next step promises under 0.03 eV, or once they are under 0.35 eV/Å and two steps have gained under 0.03 eV.", "check_against_measurements": {"summary": "The calculated electron barriers were compared with 84 published values, for cleanly laid metals and a few silicides on 16 semiconductors, and their difference between two semiconductors under one contact was 0.42 eV off (root mean square), or 0.38 eV without two partly finished cases. Diamond, SiC, GaN and ZnO were then set aside, as their barriers had been 0.6 to 1.2 eV off in separate checks of changing the contact, and on the other eleven it was 0.30 eV off, against 0.58 eV for predicting none, with barriers that were 0.16 eV too low on average, and nearly 0.4 eV on ZnS, ZnTe and CdTe. The difference between two contacts on one III–V crystal was worse than predicting none, and so was that between two nitrides or other such compounds on Si or Ge. On Ge, counting a later comparison, six of the seven contacts that were calculated under 0.35 eV measure 0.49 to 0.60. The ordered alloys, InAs, GaSb, AlSb, AlP, BP, BAs, BeTe, CdSe, the polar faces of CdS, compound contacts on any of these but Si and Ge, hole barriers, interface energies and the effect of changing the face are unchecked.", "properties": {"electron barrier": {"bar": "missed, with an error in a change of 0.42 eV, against a bar of 0.40 and 1.50 for predicting no change, once two partly finished cases are counted", "least_change_taken_as_resolved": "0.45 eV"}}, "failed": {"a barrier's change between two contacts on one III–V crystal": "an error in a change of 0.22 eV, against a bar of 0.40 and 0.17 for predicting no change", "a barrier's change between two nitrides or other such compounds on Si or Ge": "an error in a change of 0.36 eV, against a bar of 0.40 and 0.26 for predicting no change"}}, "notes": ["every interface is clean and at 0 K; the search lets the outer 3 to 4 Å of each crystal mix, which for a reactive metal can take up most or all of the contact, as that may be only 11 Å thick", "the search is short and can miss the lowest arrangement, and the barriers have no image lowering or band bending", "the k-mesh is shifted to leave out the zone's centre, so states at a band's very edge aren't sampled; a negative barrier means that the Fermi level lies in the band, and its size is rough", "VASP supplied the band edges' small steps from the k-mesh to the true extrema, and the spin–orbit shift", "the two mixed elements' chemical potentials differ as the energies of formation of InP and GaP do, or as nearly as the contact allows", "InGaP₂ is an ordered crystal, which stands for the alloy with equal parts"], "caution": "Some of these results are doubtful; see the notes after them.", "electron_barrier_eV": 0.89, "hole_barrier_eV": 0.84, "hse06_band_gap_eV": 1.73, "interface_energy_J_per_m2": -0.55, "interface_energy_with_no_reservoir_J_per_m2": 0.33, "values_are": "means over the cells", "cells_without_a_result": 0, "barrier_standard_error_eV": 0.14, "barrier_standard_error_is": "from the 0.14 eV by which such a contact's cells usually scatter", "chemical_potentials_against_the_elements_eV": {"In": -0.35, "Ga": -0.64, "P": -0.35, "Zr": -0.99, "Si": -0.5}, "cells": [{"contact_face": "(010)", "contact_strains_percent": [-2.4, -2.9], "area_angstrom2": 64.1, "formula": "Ga16In16P38Si30Zr20", "electron_barrier_eV": 0.89, "hole_barrier_eV": 0.84, "interface_energy_J_per_m2": -0.55, "k_mesh": [4, 4, 1], "largest_force_eV_per_angstrom": 0.03, "relaxation_settled": true, "thickest_mixed_layer_angstrom": 0.0, "contact_atoms": 50, "contact_atoms_over_3.6_angstrom_from_the_semiconductors": 20, "structure_from_the_learned_potential": {"lattice_angstrom": [[8.004, 0.0, 0.0], [0.0, 8.004, 0.0], [-1.607, 3.178, 37.853]], "species": ["Si", "Si", "Si", "Si", "Si", "Si", "Si", "Si", "Si", "Si", "Zr", "Zr", "Zr", "Zr", "Zr", "P", "P", "P", "P", "P", "In", "In", "In", "In", "P", "P", "P", "P", "Ga", "Ga", "Ga", "Ga", "P", "P", "P", "P", "In", "In", "In", "In", "P", "P", "P", "P", "Ga", "Ga", "Ga", "Ga", "P", "P", "P", "P", "In", "In", "In", "In", "P", "P", "P", "P", "Ga", "Ga", "Ga", "Ga", "P", "P", "P", "P", "In", "In", "In", "In", "P", "P", "P", "P", "Ga", "Ga", "Ga", "Ga", "P", "P", "P", "P", "P", "Zr", "Zr", "Zr", "Zr", "Zr", "Si", "Si", "Si", "Si", "Si", "Si", "Si", "Si", "Si", "Si", "Zr", "Zr", "Zr", "Zr", "Zr", "Si", "Si", "Si", "Si", "Si", "Si", "Si", "Si", "Si", "Si", "Zr", "Zr", "Zr", "Zr", "Zr"], "cartesian_positions_angstrom": [[2.008, 8.009, -15.133], [0.404, 3.211, -15.122], [3.613, 4.804, -15.123], [7.604, 0.799, -15.118], [4.416, 7.217, -15.118], [2.802, 2.413, -15.119], [1.214, 5.604, -15.12], [6.01, 4.009, -15.116], [5.202, 1.604, -15.111], [6.818, 6.41, -15.113], [1.19, 1.599, -12.956], [2.827, 6.413, -12.958], [4.405, 3.194, -12.934], [7.62, 4.818, -12.935], [6.013, 8.006, -12.881], [5.236, 5.577, -12.05], [6.785, 2.437, -12.05], [3.529, 0.804, -12.029], [0.492, 7.207, -12.026], [2.01, 4.006, -11.804], [1.825, 5.986, -9.95], [2.18, 2.025, -9.952], [5.886, 6.564, -9.798], [6.123, 1.458, -9.801], [3.863, 6.075, -8.348], [0.14, 1.939, -8.346], [7.897, 5.947, -8.331], [4.109, 2.069, -8.33], [0.045, -0.041, -7.016], [-0.003, 3.948, -7.038], [3.961, 8.055, -7.016], [4.008, 4.068, -7.037], [6.006, -0.0, -5.738], [6.005, 4.002, -5.723], [2.004, 8.004, -5.684], [2.003, 4.002, -5.725], [6.003, 6.003, -4.164], [6.003, 2.001, -4.164], [2.001, 6.003, -4.164], [2.001, 2.001, -4.164], [8.004, 6.003, -2.616], [0.0, 2.001, -2.616], [4.002, 6.003, -2.616], [4.002, 2.001, -2.616], [0.0, 0.0, -1.308], [0.0, 4.002, -1.308], [4.002, 8.004, -1.308], [4.002, 4.002, -1.308], [6.003, 0.0, 0.0], [6.003, 4.002, 0.0], [2.001, 8.004, 0.0], [2.001, 4.002, 0.0], [6.003, 6.003, 1.549], [6.003, 2.001, 1.549], [2.001, 6.003, 1.549], [2.001, 2.001, 1.549], [8.004, 6.003, 3.098], [0.0, 2.001, 3.098], [4.002, 6.003, 3.098], [4.002, 2.001, 3.098], [0.0, 0.0, 4.406], [0.0, 4.002, 4.406], [4.002, 8.004, 4.406], [4.002, 4.002, 4.406], [6.003, -0.006, 5.654], [6.004, 3.996, 5.734], [2.002, 7.998, 5.746], [2.002, 3.996, 5.718], [5.883, 1.939, 7.237], [6.119, 6.055, 7.239], [1.84, 2.014, 7.3], [2.158, 5.979, 7.305], [3.877, 2.279, 8.795], [0.119, 5.705, 8.797], [7.823, 1.696, 8.859], [4.183, 6.286, 8.864], [4.686, 4.24, 10.026], [7.33, 3.736, 10.024], [3.924, 0.387, 10.168], [0.078, 7.596, 10.172], [1.999, 7.986, 11.71], [5.188, 1.464, 12.03], [6.821, 6.502, 12.034], [3.591, 4.736, 12.062], [0.41, 3.23, 12.066], [6.002, 3.984, 12.885], [2.799, 2.368, 12.937], [1.203, 5.598, 12.939], [7.596, 0.812, 12.974], [4.41, 7.153, 12.976], [4.4, 3.17, 15.114], [7.606, 4.793, 15.114], [3.595, 0.772, 15.12], [2.002, 3.982, 15.118], [0.409, 7.194, 15.122], [1.204, 1.585, 15.127], [2.798, 6.378, 15.127], [6.792, 2.392, 15.128], [5.216, 5.573, 15.128], [6.003, 7.984, 15.141], [2.002, 7.983, 17.308], [5.201, 1.582, 17.305], [3.604, 4.776, 17.299], [0.4, 3.186, 17.299], [6.808, 6.381, 17.305], [2.799, 2.382, 18.158], [6.003, 3.983, 18.161], [4.403, 7.18, 18.154], [1.203, 5.582, 18.16], [7.604, 0.784, 18.155], [1.2, 1.586, 19.702], [4.4, 3.185, 19.699], [2.803, 6.387, 19.7], [7.603, 4.786, 19.703], [6.002, 7.986, 19.696], [2.003, 3.986, 20.558], [5.2, 5.585, 20.562], [3.604, 0.784, 20.561], [0.4, 7.187, 20.553], [6.801, 2.383, 20.557]]}, "structure_relaxed_in_r2scan": {"lattice_angstrom": [[8.004, 0.0, 0.0], [0.0, 8.004, 0.0], [-1.607, 3.18, 37.883]], "species": ["Si", "Si", "Si", "Si", "Si", "Si", "Si", "Si", "Si", "Si", "Zr", "Zr", "Zr", "Zr", "Zr", "P", "P", "P", "P", "P", "In", "In", "In", "In", "P", "P", "P", "P", "Ga", "Ga", "Ga", "Ga", "P", "P", "P", "P", "In", "In", "In", "In", "P", "P", "P", "P", "Ga", "Ga", "Ga", "Ga", "P", "P", "P", "P", "In", "In", "In", "In", "P", "P", "P", "P", "Ga", "Ga", "Ga", "Ga", "P", "P", "P", "P", "In", "In", "In", "In", "P", "P", "P", "P", "Ga", "Ga", "Ga", "Ga", "P", "P", "P", "P", "P", "Zr", "Zr", "Zr", "Zr", "Zr", "Si", "Si", "Si", "Si", "Si", "Si", "Si", "Si", "Si", "Si", "Zr", "Zr", "Zr", "Zr", "Zr", "Si", "Si", "Si", "Si", "Si", "Si", "Si", "Si", "Si", "Si", "Zr", "Zr", "Zr", "Zr", "Zr"], "cartesian_positions_angstrom": [[2.008, 8.007, -15.134], [0.405, 3.206, -15.128], [3.611, 4.804, -15.128], [7.6, 0.797, -15.116], [4.421, 7.214, -15.116], [2.801, 2.412, -15.124], [1.216, 5.598, -15.125], [6.01, 4.005, -15.128], [5.207, 1.604, -15.116], [6.814, 6.407, -15.117], [1.188, 1.589, -12.97], [2.829, 6.422, -12.97], [4.402, 3.207, -12.941], [7.618, 4.803, -12.941], [6.01, 8.007, -12.885], [5.253, 5.584, -12.068], [6.768, 2.425, -12.067], [3.515, 0.817, -12.017], [0.503, 7.193, -12.016], [2.008, 4.005, -11.799], [1.808, 5.973, -9.953], [2.196, 2.032, -9.954], [5.883, 6.555, -9.811], [6.127, 1.454, -9.812], [3.857, 6.081, -8.358], [0.148, 1.925, -8.357], [7.89, 5.936, -8.333], [4.119, 2.071, -8.335], [0.048, -0.049, -7.02], [-0.004, 3.938, -7.045], [3.958, 8.055, -7.02], [4.008, 4.068, -7.044], [6.005, 0.0, -5.742], [6.004, 4.002, -5.723], [2.003, 8.004, -5.681], [2.002, 4.002, -5.727], [6.003, 6.003, -4.164], [6.003, 2.001, -4.164], [2.001, 6.003, -4.164], [2.001, 2.001, -4.164], [8.004, 6.003, -2.616], [0.0, 2.001, -2.616], [4.002, 6.003, -2.616], [4.002, 2.001, -2.616], [0.0, 0.0, -1.308], [0.0, 4.002, -1.308], [4.002, 8.004, -1.308], [4.002, 4.002, -1.308], [6.003, 0.0, 0.0], [6.003, 4.002, 0.0], [2.001, 8.004, 0.0], [2.001, 4.002, 0.0], [6.003, 6.003, 1.549], [6.003, 2.001, 1.549], [2.001, 6.003, 1.549], [2.001, 2.001, 1.549], [8.004, 6.003, 3.098], [0.0, 2.001, 3.098], [4.002, 6.003, 3.098], [4.002, 2.001, 3.098], [0.0, 0.0, 4.406], [0.0, 4.002, 4.406], [4.002, 8.004, 4.406], [4.002, 4.002, 4.406], [6.003, -0.004, 5.655], [6.003, 3.999, 5.746], [2.001, 8.001, 5.753], [2.001, 3.999, 5.718], [5.876, 1.934, 7.239], [6.129, 6.062, 7.24], [1.836, 2.018, 7.301], [2.165, 5.979, 7.303], [3.876, 2.278, 8.789], [0.124, 5.709, 8.789], [7.82, 1.69, 8.853], [4.187, 6.298, 8.856], [4.672, 4.244, 10.018], [7.337, 3.74, 10.018], [3.929, 0.384, 10.166], [0.072, 7.602, 10.167], [2.001, 7.988, 11.7], [5.162, 1.47, 12.042], [6.844, 6.5, 12.042], [3.61, 4.723, 12.065], [0.393, 3.247, 12.063], [6.004, 3.984, 12.901], [2.779, 2.377, 12.938], [1.224, 5.593, 12.937], [7.581, 0.814, 12.986], [4.428, 7.155, 12.986], [4.398, 3.178, 15.123], [7.61, 4.789, 15.123], [3.592, 0.772, 15.121], [2.002, 3.984, 15.123], [0.412, 7.195, 15.12], [1.201, 1.585, 15.134], [2.803, 6.383, 15.133], [6.793, 2.394, 15.123], [5.214, 5.574, 15.123], [6.004, 7.985, 15.142], [2.001, 7.984, 17.314], [5.202, 1.588, 17.302], [3.603, 4.778, 17.307], [0.4, 3.188, 17.311], [6.808, 6.381, 17.305], [2.799, 2.383, 18.186], [6.005, 3.984, 18.191], [4.404, 7.185, 18.184], [1.205, 5.582, 18.189], [7.603, 0.783, 18.184], [1.201, 1.582, 19.703], [4.402, 3.182, 19.698], [2.804, 6.386, 19.703], [7.606, 4.784, 19.706], [6.005, 7.984, 19.7], [2.005, 3.983, 20.58], [5.2, 5.585, 20.575], [3.606, 0.782, 20.574], [0.402, 7.185, 20.569], [6.8, 2.382, 20.579]]}}], "notes_on_the_results": {"notes": ["in cell 1 the two interfaces together are rich in the semiconductor's anions, as the search could choose among a face's endings and add atoms; a real contact with fewer to draw on could have another barrier", "a negative interface energy may mean that the two crystals gain by reacting, or may come from where a free chemical potential was put in its range. The barrier is that of the arrangements found, and another search could give a different one", "the search could add or remove atoms at the chemical potentials given, as if from a reservoir, and the interface energy includes what that gained; had the two crystals been their only source, with pure elements left over or the alloy's proportions shifted, the same cells would give 0.33 J/m², or less if those elements reacted in turn", "along (001) this ordered alloy is a stack of pure planes, and the search tried only three of each face's four endings, so which parent compound's layer meets the contact, and a surplus of up to a plane, may come from that limit or from only a slight preference"]}, "run_times": ["structure search with the learned potential PET-MAD (120 atoms): 1,357 s on 16 vCPUs (Intel Xeon).", "r²SCAN relaxation in our DFT code (120 atoms): 66 s on 16 vCPUs (AMD EPYC).", "r²SCAN single point in our DFT code (120 atoms): 299 s on 16 vCPUs (AMD EPYC)."]}